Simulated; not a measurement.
{"formula": "Ti2GaSi", "space_group": "P2_1/m", "property": "orbital make-up of the electronic states", "method": {"name": "r²SCAN, with Löwdin's projections of the states", "program": "our DFT code", "known_error": "In our tests on 61 crystals, our DFT code and VASP agreed within 0.05 eV on a centre and 1 point on a share nine times in ten, but another choice of orbitals often changes a share by 10 to 60% of itself, and typically moves a centre by 0.1 eV, or by 0.3 for an early metal's d and 0.7 for a metal's p."}, "notes": ["Our DFT code projects the states on free atoms' orbitals, made orthogonal by Löwdin's method, and our own script averages over energy, so counts and shares are approximate.", "A shell's centre is the mean energy of the middle 80% of its filled states, over all its element's atoms, and its marks are the means around their 10% and 90% points. Its count includes its share of the bonds, so a formally empty shell has one too.", "Energies are from the Fermi level, and states are counted down to −17 eV. A shell may have gaps between its marks, so its centre is a mean and needn't be a level. Weight in a distant band can pull a mark far out, and the centre too.", "Densities of states are of both spins, and are converged to about 5%, except beside narrow peaks and in dips. Those at the Fermi level are averaged over about 0.1 eV, so beside a steep edge they take in its tail.", "The rest of the states lies in shells that aren't named, such as most elements' outer s, or in no orbital, as between the atoms. Most metals' empty p shells aren't projected on, so their neighbours' counts and shares take in part of that weight."], "values": {"filled_shells": {"Ti 3d": {"electrons_per_atom": 3.0, "centre_eV": -1.59, "lower_mark_eV": -4.8, "upper_mark_eV": -0.3}, "Ga 4s": {"electrons_per_atom": 1.1, "centre_eV": -6.96, "lower_mark_eV": -10.2, "upper_mark_eV": -2.9}, "Ga 4p": {"electrons_per_atom": 2.5, "centre_eV": -3.15, "lower_mark_eV": -8.1, "upper_mark_eV": -1.0}, "Si 3p": {"electrons_per_atom": 3.0, "centre_eV": -3.39, "lower_mark_eV": -6.9, "upper_mark_eV": -1.6}}, "states_at_the_fermi_level_per_eV_per_atom": 0.5, "mean_states_per_eV_per_atom_in_ranges_from_the_fermi_level": {"−1.5 to 0 eV": 0.7, "−0.3 to 0 eV": 0.55, "0 to 0.3 eV": 0.5, "0 to 1.5 eV": 0.64}, "shares_at_the_fermi_level_percent": {"Ti 3d": 88, "Ga 4p": 4, "Si 3p": 3, "the rest": 5}, "states_at_the_fermi_level_per_eV_per_atom_of_its_element": {"Ti 3d": 0.89, "Ga 4s": 0.004, "Ga 4p": 0.086, "Si 3p": 0.053}}, "structure": {"cell": {"a": 5.084, "b": 3.641, "c": 7.172, "beta": 110.37}, "sites": [["Ti", "2e", 0.1953, 0.25, 0.4236], ["Ti", "2e", 0.7255, 0.25, 0.9338], ["Ga", "2e", 0.6113, 0.25, 0.2938], ["Si", "2e", 0.1304, 0.25, 0.7936]], "relaxed_in": "r²SCAN", "starting_structure": "a calculated one from the Alexandria database"}, "ground_state": {"method": "r²SCAN", "program": "our DFT code", "energy_above_hull_meV_per_atom": 33, "magnetic_order": "none"}, "notes_on_the_results": {"notes": ["Within 1.5 eV of the Fermi level the density of states, per eV and atom and averaged over about 0.1 eV, is highest (0.98) at the upper end of that range. Within 1.5 eV of the Fermi level it is lowest (0.36) at +0.50 eV."]}, "run_times": {"this_property": ["Our DFT code, r²SCAN single point with density of states (8 atoms, 480 k-points, 2,520-point k-mesh for the density of states): 25 s on 16 vCPUs (AMD EPYC)."]}}